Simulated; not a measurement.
{"formula": "V6RuRh5", "space_group": "P2/m", "property": "Mössbauer parameters", "of": {"nucleus": "99Ru"}, "method": {"name": "r²SCAN", "program": "dft", "known_error": "In our tests its isomer shifts missed 11 measured ones by 0.06 mm/s on average, of a range of 1.9."}, "notes": ["The parameters are for atoms at rest. Velocities are for the γ ray of 89.4 keV. The coupling is eQVzz, for the excited level's tabulated quadrupole moment Q of +231 mb (Stone, IAEA, INDC(NDS)-0833, 2021).", "The hyperfine field rests on the calculated magnetic order, leaves out its orbital and dipolar parts, which can be as large, and isn't given as a value. In our tests on two oxides, with parallel spins, it was 0.9 and 2.9 times the measured one.", "The isomer shift is against Ru metal, from the density at the nucleus by a straight line that is fitted to the measured shifts of 11 sites. Four of those are complex ions, which we calculated in salts of our own choice. We haven't compared this nucleus's calculated couplings with measured ones.", "The gradients are those of the magnetic state, whose order, uneven filling of the orbitals or slight distortion can give a site a gradient or an asymmetry that the structure's symmetry forbids.", "Where the asymmetry is near 1, the signs and Vzz's axis say little.", "The remaining notes are on the crystal's structure and ground state.", "r²SCAN can give a metal moments that are too large, or that the real one lacks, and can choose the wrong order."], "structure": {"cell": {"a": 4.453, "b": 5.589, "c": 6.542, "beta": 96.81}, "sites": [["V", "2i", 0, 0.2477, 0], ["V", "4o", 0.2818, 0.2481, 0.6907], ["Ru", "1d", 0.5, 0, 0], ["Rh", "1e", 0.5, 0.5, 0], ["Rh", "2m", 0.2186, 0, 0.3569], ["Rh", "2n", 0.2185, 0.5, 0.3539]], "relaxed_in": "r²SCAN", "starting_structure": "a calculated one from the Alexandria database"}, "values": {"sites": {"Ru": {"isomer_shift_mm_per_s": 0.19, "quadrupole_coupling_mm_per_s": -0.21, "Vzz_1e21_V_per_m2": -2.66, "asymmetry": 0.88, "Vzz_axis": "at 88° to its shortest bond (to V)", "contact_hyperfine_field_T": null}}}, "ground_state": {"method": "r²SCAN", "program": "dft", "energy_above_hull_meV_per_atom": 25, "magnetic_order": "antiferromagnetic"}, "notes_on_the_results": {"notes": ["At Ru the calculation gives a contact hyperfine field of zero.", "By Löwdin's projections, Ru's d orbitals hold 7.38 electrons, and dxy + dx²−y² − (dxz + dyz)/2 − dz² is −0.05, with z along the axis of Vzz. These counts move charge from anions to cations, so they compare only between sites with like neighbours, and to about 0.03 electron. A positive imbalance makes Vzz more positive, but uneven p orbitals, which aren't counted, often outweigh it."]}, "run_times": {"this_property": ["r²SCAN single point with electric field gradients, 2 runs (12 atoms, spin-polarised): 99 s (540 k-points) and 2.5 min (1,152 k-points) on 16 vCPUs (AMD EPYC).", "r²SCAN single point (12 atoms, 540 k-points, spin-polarised): 99 s on 16 vCPUs (AMD EPYC).", "Together these used 93 vCPU-minutes."]}}